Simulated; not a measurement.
{"formula": "SrNiF4", "space_group": "Cmc2_1", "property": "piezoelectric response", "method": {"name": "r²SCAN+U (U = 2.4 eV on Ni), from the Berry phases and stresses of strained cells, the Born charges and the vibrations at Γ, at 0 K, with those charges from Berry phases, and with the electronic permittivity in HSE06, in its magnetic order and averaged over that order's domains", "program": "dft", "known_error": "In our tests of r²SCAN on three crystals like wurtzite, d₃₃ was 2 to 20% from the measured one, and a soft crystal's coefficients, or those whose electrons' and atoms' parts largely cancel, can be much further off; none of those tests was on a magnet."}, "notes": ["Perturbation theory here doesn't take r²SCAN with spin, so the electronic permittivity, on which k² and g rest in part, is HSE06's. In our tests HSE06's electronic permittivity was 5% below the measured one in MnO, and 7 to 25% below PBEsol+U's in four oxides.", "The coefficients are the independent ones of one structural domain, in Voigt's notation, with x along a and y in the plane of a and b. e is for a held strain, and d for a free crystal. Both change sign in the inverted crystal.", "The remaining notes are on the crystal's structure and ground state.", "In our tests on five chlorides and bromides, the gap in r²SCAN with a U was up to 1.5 eV too narrow. We have tested no fluoride, whose gap may be several eV too narrow.", "r²SCAN+U can choose the wrong magnetic order, or give one to a crystal that really has none."], "caution": "Some of these results are doubtful; see the notes after them.", "structure": {"cell": {"a": 4, "b": 14.393, "c": 5.588}, "sites": [["Sr", "4a", 0, 0.1558, 0], ["Ni", "4a", 0, 0.4129, 0.0545], ["F", "4a", 0, 0.0863, 0.5695], ["F", "4a", 0, 0.2962, 0.2499], ["F", "4a", 0, 0.3364, 0.7624], ["F", "4a", 0, 0.4656, 0.3906]], "relaxed_in": "r²SCAN+U (U = 2.4 eV on Ni)", "starting_structure": "a calculated one from the Materials Project"}, "values": {"largest_longitudinal_e_C_per_m2": 0.88, "largest_longitudinal_d_pC_per_N": null, "largest_shear_d_pC_per_N": null, "size_of_hydrostatic_d_pC_per_N": 1.5, "largest_longitudinal_g_mV_m_per_N": 187, "largest_thickness_coupling_k2_percent": 7.5, "largest_shear_thickness_coupling_k2_percent": 43.5, "largest_clamped_film_e31f_C_per_m2": 1.79, "largest_harvesting_figure_GPa": 25.0, "e_C_per_m2": {"e15": 0.05, "e24": 1.22, "e31": 0.02, "e32": 0.01, "e33": -0.34}, "d_pC_per_N": null, "elastic_constants_GPa": {"C11": 194, "C12": 45.8, "C13": 70.1, "C22": 94.2, "C23": 50.1, "C33": 108, "C44": 15.1, "C55": 47.8, "C66": 29.5}}, "ground_state": {"method": "r²SCAN+U", "program": "dft", "energy_above_hull_meV_per_atom": 14, "magnetic_order": "antiferromagnetic"}, "notes_on_the_results": {"notes": ["Strain coefficients, for a free crystal, as calculated but too unsure to count: d₁₅ = 1.0, d₂₄ = 80.7, d₃₁ = 1.5, d₃₂ = 2.1 and d₃₃ = −5.1 pC/N.", "The longitudinal e is largest in size along (x, y, z) = (0.00, 0.84, 0.54), at +0.88 C/m². Of that, +0.03 comes from the electrons with the atoms held, and +0.85 from the atoms' shifts, to which the vibration at 60 cm⁻¹ (56% Sr and 35% F, by kinetic energy) gives +0.96.", "A plate's most nearly longitudinal thickness vibration has a coupling k² of up to 7.5%, with the plate's normal along (x, y, z) = (0.00, 0.83, 0.56). Along it, the static permittivity with the cell held is 12.2, and the stiffness against stretching is 90 GPa. A shear thickness vibration's k² is up to 43.5%, with the normal along b. Its motion is along (x, y, z) = (0.00, 0.00, 1.00), with an e of 1.22 C/m² in size and a stiffness at zero field of 15.1 GPa. The static permittivity along that normal is 14.5.", "In a film that its substrate holds in the plane, the transverse coefficient e₃₁,f, which is the charge on its faces for a stretch in the plane, is up to 1.79 C/m² in size, with the film's normal along (x, y, z) = (0.00, 0.88, 0.47). With that normal, e₃₁,f is −1.79 C/m² for a stretch along (x, y, z) = (0.00, −0.47, 0.88), against −0.76 for one across that. Of the −1.79, −0.04 comes from the electrons with the atoms held, and −1.75 from the atoms' shifts, which follow the vibration at 60 cm⁻¹ (56% Sr and 35% F, by kinetic energy). The harvesting figure e₃₁,f²/ε is up to 25.0 GPa, with the normal along (x, y, z) = (0.00, 0.83, 0.56), where e₃₁,f is 1.74 C/m² in size and the film's relative permittivity is 13.6.", "The strain coefficients d are too unsure to count one by one, since together they would change by more than a quarter with C₁₁, C₂₂, … C₆₆ each 1 GPa stiffer and the vibrations stiffer by their likely error. Most of that change comes from the vibrations, the lowest of which is at 60 cm⁻¹. So stiffened, the largest longitudinal d would be 22.2 pC/N and the largest shear coefficient would be 57.8 pC/N. A plate's largest voltage coefficient g is less sensitive, and is 187 mV m/N in size, with the field along (x, y, z) = (0.00, 0.73, 0.69). The hydrostatic coefficient, which is the polarisation that an equal pressure on all sides gives, is less sensitive, and is 1.5 pC/N in size. For a field along the polar axis, in whichever sense gives the larger result, the least of the three principal strain coefficients is −2.1 pC/N.", "Those oversensitive figures came out as follows: the largest longitudinal d 30.9 pC/N and the largest shear coefficient 80.7 pC/N.", "For comparison, the crystal was relaxed again and calculated wholly in PBEsol, with a U of 6.2 eV on Ni. Its volume there is 0.2% smaller. Its gap on the k-mesh is then 5.41 eV. That gives a largest longitudinal e of 0.94 C/m² and d of 36.9 pC/N, though a small error in the forces would change that d by more than a quarter. That relaxation, and any run in PBEsol with phonons or Berry phases, count in this record's times, but not in its values."]}, "run_times": {"this_property": ["r²SCAN+U finite-difference Γ-point phonons with their ground state (24 atoms, 36 k-points, spin-polarised): 3.8 min on 16 vCPUs (AMD EPYC).", "r²SCAN+U single point with Berry-phase polarisation, 46 runs (24 atoms, spin-polarised): from 8 s to 65 s (both of those: 36 k-points) on 16 vCPUs, summing to 29 min.", "HSE06 single point (24 atoms, 8 k-points, spin-polarised): 49 s on 16 vCPUs (Intel Xeon).", "HSE06 DFPT permittivity and Born charges with their ground state (24 atoms, 8 k-points, further k-points of its own for the field's response, spin-polarised): 8.8 min on 16 vCPUs (Intel Xeon).", "PBEsol+U single point (24 atoms, 36 k-points, spin-polarised): 24 s on 4 vCPUs (AMD EPYC).", "PBEsol+U single point (24 atoms, 120 k-points, spin-polarised): 18 s on 16 vCPUs (AMD EPYC).", "PBEsol+U relaxation (24 atoms, 36 k-points, spin-polarised, 5 steps): 17 s on 16 vCPUs (AMD EPYC).", "PBEsol+U single point with band energies, 2 runs (24 atoms, 120 k-points, spin-polarised): 29 s (bands at 28 k-points) and 60 s (bands at 91 k-points) on 16 vCPUs (AMD EPYC).", "PBEsol+U DFPT Γ-point phonons, permittivity and Born charges with their ground state (24 atoms, 36 k-points, further k-points of its own for the field's response, spin-polarised): 1.7 min on 16 vCPUs (AMD EPYC).", "PBEsol+U single point with Berry-phase polarisation, 9 runs (24 atoms, 80 k-points, spin-polarised): 9 to 26 s each on 16 vCPUs, summing to 2.7 min.", "Together these used 13 vCPU-hours."]}}